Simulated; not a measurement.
{"formula": "Ca5Co2Sc2O12", "space_group": "C2", "property": "magnetic ground state among collinear orders", "method": {"name": "r²SCAN+U (U = 2.3 eV on Co)", "program": "dft", "known_error": "On oxides and halides with a U in our tests, it told rightly whether a magnet has a net moment or is an antiferromagnet in 158 of 184, missed measured ordered moments by 0.3 μB on average, and gave an order to 10 of 11 that really have none. Its competing phases and elements may have used one too. Put on one zero, their energies agreed within 0.13 meV per atom in nine of ten, but about one magnetic run in fifty ended in another state."}, "notes": ["The moments are spins alone, and a site's is that within a sphere whose radius is about 0.4 of its atom's shortest bond.", "A label such as O5 counts that element's sites, in the structure's order.", "In our tests on oxides, the gap in r²SCAN with a U missed measured ones by 0.5 eV on average, and was about as often too wide as too narrow."], "caution": "Some of these results are doubtful; see the notes after them.", "values": {"magnetic_order": "antiferromagnetic", "kind_of_order_is_decided_in_this_method": false, "net_moment_μB_per_formula_unit": 0.0, "site_moments_μB": {"Co": [1.02, -1.02], "O5": [0.04, -0.04], "O6": [0.04, -0.04]}, "list_of_orders": [{"order": "spins opposed in all of the Co–Co pairs at 5.22 Å, all at 5.27 Å and none at 5.51 Å", "energy_meV_per_magnetic_atom": -0.6}, {"order": "spins opposed in none of the Co–Co pairs at 5.22 Å, all at 5.27 Å and all at 5.51 Å", "energy_meV_per_magnetic_atom": -0.5}, {"order": "the ground state's order (spins opposed in all of the Co–Co pairs at 5.22 Å, all at 5.27 Å and all at 5.51 Å)", "energy_meV_per_magnetic_atom": -0.4}, {"order": "spins opposed in none of the Co–Co pairs at 5.22 Å, none at 5.27 Å and all at 5.51 Å", "energy_meV_per_magnetic_atom": -0.3}, {"order": "parallel spins", "energy_meV_per_magnetic_atom": 0}]}, "structure": {"cell": {"a": 8.918, "b": 9.093, "c": 6.33, "beta": 94.89}, "sites": [["Ca", "2a", 0, 0, 0], ["Ca", "4c", 0.1827, 0.5441, 0.6266], ["Ca", "4c", 0.1896, 0.6835, 0.1394], ["Co", "4c", 0.25, 0.8627, 0.7543], ["Sc", "2a", 0, 0.362, 0], ["Sc", "2b", 0, 0.874, 0.5], ["O", "4c", 0.0646, 0.7667, 0.7968], ["O", "4c", 0.0712, 0.4726, 0.2812], ["O", "4c", 0.1334, 0.0262, 0.6765], ["O", "4c", 0.1393, 0.197, 0.1443], ["O", "4c", 0.2144, 0.8008, 0.4672], ["O", "4c", 0.2251, 0.428, 0.9559]], "relaxed_in": "r²SCAN+U (U = 2.3 eV on Co)", "starting_structure": "a calculated one from the Materials Project"}, "ground_state": {"method": "r²SCAN+U", "program": "dft", "energy_above_hull_meV_per_atom": 71}, "notes_on_the_results": {"notes": ["By their coarse meshes of k-points, the list's energies can be several meV off.", "The lowest orders that were compared lie within 1 meV per magnetic atom of each other, so in this method the crystal would order only below about 10 K, if at all, unless other pairs of spins couple more strongly.", "The magnetic order is undecided, since the lowest states are too close to rank with confidence. One of them has a net moment of 2.0 μB per formula unit, and the values are for another. Spins are opposed in all of the Co–Co pairs at 5.22 Å and in all at 5.27 Å. The spins form alternating (110) layers, 3.2 Å apart.", "This is the lowest state found from 15 collinear starts. The list's distances and energies, per Co, are from rougher runs with fewer k-points, on the structure relaxed from parallel spins. With the full k-points, and relaxed only where that promised a gain, this state lies 0.4 meV per Co below parallel spins. Relaxing this order promised next to no gain, so its structure is the one to which the parallel start relaxed. The order that is lowest in the list has no final run to set against this one, so the pattern of the opposed spins is in doubt. The gap depends on the order: in r²SCAN+U and on the same k-points, another state, with a net moment of 2.0 μB per formula unit, has a gap that is 0.09 eV narrower. The list leaves out further states, from −0.3 up.", "The electrons with a U may settle in several states, and this is the lowest that a search found in this cell. A run that starts from free atoms' orbitals, with high parallel spins, ends instead in another insulating state with moments of 2.3 μB. That lies 87 meV per atom above the lowest state that a search of the orbitals finds, with both on a starting guess that a learned potential had relaxed and DFT hadn't."]}}